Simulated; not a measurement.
{"formula": "Y5Rh6Zn", "space_group": "Immm", "property": "plasma frequency and Fermi velocity", "method": {"name": "r²SCAN", "program": "The DFT code and BoltzTraP2 26.3.1", "known_error": "In our tests on 28 metals, its plasma frequencies missed the measured ones by 13% in the median and were mostly too high, most of all in the magnets Fe and FeSn, at 1.7 and 2.6 times the measured."}, "notes": ["BoltzTraP2 interpolated the bands from 2800 irreducible k-points. The sums over the Fermi surface are at 300 K, without spin–orbit coupling. The plasma frequency is Drude's, unscreened. All electrons are taken to have one mean free path λ, which isn't calculated. Correlations that make electrons heavier are left out."], "structure": {"cell": {"a": 4.71, "b": 6.784, "c": 14.092}, "sites": [["Y", "2a", 0, 0, 0], ["Y", "4i", 0, 0, 0.3488], ["Y", "4j", 0.5, 0, 0.1725], ["Rh", "4h", 0, 0.2576, 0.5], ["Rh", "8l", 0, 0.2525, 0.1632], ["Zn", "2d", 0.5, 0, 0.5]], "relaxed_in": "r²SCAN", "starting_structure": "a calculated one from the Alexandria database"}, "values": {"plasma_frequency_eV": 3.6, "rms_fermi_velocity_1e5_m_per_s": 5.93, "resistivity_times_mean_free_path_1e-16_ohm_m2": 24.4, "lowest_plasma_frequency_eV": 3.22, "highest_plasma_frequency_eV": 3.94, "resistivity_times_mean_free_path_along_best_axis_1e-16_ohm_m2": 22.1, "resistivity_times_mean_free_path_along_worst_axis_1e-16_ohm_m2": 28.9}, "ground_state": {"method": "r²SCAN", "program": "dft", "energy_above_hull_meV_per_atom": 32, "magnetic_order": "none"}, "notes_on_the_results": {"notes": ["The plasma frequency is 3.94 eV along a, 3.62 along c and 3.22 along b, with a root mean square of 3.60. On their own k-mesh, these sums have 0.27 states per eV and atom at the Fermi level.", "The resistivity times λ is 22.1 × 10⁻¹⁶ Ω m² along a, 23.1 along c and 28.9 along b, with a harmonic mean of 24.4."]}, "run_times": {"this_property": ["r²SCAN single point with band energies, 12 runs (12 atoms, 192 k-points): from 12 s (bands at 65 k-points) to 43 s (bands at 933 k-points) on 16 vCPUs (AMD EPYC), summing to 5.4 min.", "BoltzTraP2, band interpolation and Boltzmann transport, 5 runs (12 atoms, 6 bands): from 5 s (65 irreducible k-points) to 41 s (2,800 irreducible k-points) on 4 vCPUs (Intel Xeon), summing to 66 s.", "Together these used 91 vCPU-minutes."]}}